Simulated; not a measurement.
{"film": "amorphous In–Si oxide (In:Si = 5:1)", "defect": "an oxygen vacancy", "series": "Oxygen vacancies in amorphous In–Si oxide (In:Si = 5:1), from site to site", "method": "Plane-wave PAW DFT in our DFT code, at the one k-point (¼, ¼, ¼) and at the film's own fixed lattice. r²SCAN found the structures, with the middle of a smooth cutoff at 330 eV in the searches and then at 540 eV. HSE06, DD-PBE0 and HISS are single points at those structures, at 510 eV. DD-PBE0 has 1/ε∞ = 0.274 of exact exchange, by the film's calculated ε∞, and HISS is a double range-separated hybrid. An even number of electrons was relaxed without spin, and then tested for a lower magnetic state in r²SCAN, but in the hybrids only at saddles with a narrow gap. \"HSE06, relaxed\" is no single point, but has each structure converged again in HSE06. At each charge DFT relaxed starting structures about the site, and for a full shell that stayed there a learned potential proposed more. The lowest form at the site was taken, which needn't be the lowest in the cell. Where hops were searched, it then settled, step by step, into any lower minimum that it reaches with its electrons kept, either over less than 0.2 eV or, if that minimum is no hop away, by a way no higher than its lowest hop. Values are for the settled form unless they say otherwise. A vacancy lies at that O site of the perfect film which is left over when all O are matched to those by the least movement, so it can move while trapped electrons stay on some of the same metals. An ionised one often settles at another site, and its main level then includes that move. Annealing, which wasn't done, would let an ionised one find lower sites and the glass close up further about it, and so raise its levels. Where no other start held two electrons, some moved metals or an O by 1 to 3 Å to make room for them, and how fast such a form arises is unknown. A formation energy has the Fermi level at the conduction edge, counts O from ½O₂ and H from ½H₂ at rest, and has Kumagai and Oba's correction for a charge's images. A level (q/q′) is the Fermi level at which those charges tie. Levels are counted from the same method's conduction edge in the perfect cell, with its atoms at rest, so a negative one is in the gap and a positive one in the band. That edge is at Γ, from a 2×2×2 mesh. Electrons that spread over more than a quarter of the atoms are the band's, and give no value. Atoms' shares and charges, lengths and harmonic wavenumbers are r²SCAN's. A free energy adds the ideal gas and three modes for each atom that comes or goes, and no other change in the film's vibrations or edges. To see whether the glass itself had relaxed, each full shell's form was undone, with any missing O put back in the best of up to 25 holes. A form one hop away wasn't, and may include such a gain. It's the end of one of the lowest few hops, and others may end lower. A metal counts as bonded to O and to H within 2.65 and 2.45 Å for In and 2.15 and 1.95 Å for Si. A bond to O is broken or made if it passes that by 0.15 Å on both sides. Coordinates are in Å from the O, the vacant site, the H or the middle of two H.", "film's_making": "The film is modelled by 6 cubic and periodic cells of 155 atoms, with no surface and no hydrogen of their own. They're fully oxidised (In at +3, Si at +4), so no cation dopes them, and they have no carriers. A learned potential cooled each from a melt, at 30 K/ps from 1,900 to 700 K, at no pressure. Its cations began mixed at random, and cells so small can't show whether they would separate. r²SCAN relaxed the cells to zero pressure, though a cube keeps a shear stress, mostly of 1 to 2 GPa, and aged them: it put a vacancy (neutral, and +2) or a proton at each O, or a hydride beside each metal atom, relaxed, undid that and relaxed again, and kept forms that were over 0.04 eV lower with no O–O or metal–metal bond. A wider search can still find lower ones. A sputtered or ALD film isn't made so, and its structure may differ.", "known_errors": "A random sample of defects was repeated, across some tens of amorphous oxides of In or Sn with various other cations. At the same structures, 34 r²SCAN levels differed in VASP by 0.03 eV, and 70 formation energies by 0.05 (root mean squares; 2 and 4% of the gap). From each method's conduction edge, 136 levels lay on average 0.53 eV higher in r²SCAN than in the RPA with G₀W₀'s edge, and 0.38 higher in HSE06 (20 and 14% of G₀W₀'s gap). DD-PBE0's and HISS's differed from the RPA's by 2 and 4% of it (root mean squares), though their gaps are 19 and 23% wider. None of those was a one-electron level, or that of a hydroxyl's own search. The following tests are of the same methods in amorphous In–Ga–Zn oxides, and not in this film. At 34 sites r²SCAN's search was repeated with twice the effort and another seed. Of their 60 forms, 49 kept their energy within 0.05 eV. Seven came out lower, by up to 0.4 eV (about 30% of r²SCAN's gap), and four higher, by up to 0.75. Forms in five compositions were relaxed again in cells eight times as large, in r²SCAN at the lower cutoff and with no new search. Some bare vacancies then gave their electrons to the band, and fell by 0.4 to 1.5 eV (30% of r²SCAN's gap or more), so the small cell can hold forms that a film wouldn't. They were all three neutral ones whose filled level lay within 0.3 eV of the conduction edge, three of 13 from there to 0.7, and seven of nine at +1 within 0.6, but none of 13 deeper forms. With electrons kept at the defect, 39 levels moved by 0.05 eV (root mean square; 4% of that gap), and 81 formation energies by 0.06, but 20 others, in which more than five atoms move over 0.5 Å, by 0.18 (15%). Where the ionised vacancy barely stays at its site, how far it settles depends on the search. ", "lab_check": "Nothing that this method gives for defects in this film has been checked against measurements. Against six measured amorphous oxides with Sn or Mg, HSE06's gaps were on average 31% too narrow, and HISS's and DD-PBE0's 12 and 15% off (root mean squares). What follows is of the same method in oxides of In, Ga and Zn alone. We found no measured thermodynamic level or formation energy of this defect in an amorphous film, so those and their trends with composition are unchecked. In crystalline ZnO, each method makes the vacancy deep, with no stable +1 charge, as is observed. Its filled level's depth there was 32% (1.0 eV) less than its absorption peak's energy in HSE06, which misses our bar of 0.8 eV, and 9 to 11% less in DD-PBE0 and HISS. With no bar set, 53 neutral vacancies' filled levels in amorphous InGaZnO₄ were compared with the mean optical depths of states in two sorts of transistor, which were put down to vacancies only by comparison with DFT. On average HSE06's were 17 and 31% too shallow, DD-PBE0's 36 and 13% too deep, and HISS's within 15%. HSE06's gap of amorphous InGaZnO₄ is 21% under measured ones, and DD-PBE0's and HISS's are 8 to 9% over.", "cell": {"atoms": "In50 Si10 O95", "side_Å": 12.83, "film's_density_g/cm³": 6.14}, "site": "cell 3, site 83 (In3), an O that was chosen at random, apart from its cell's others", "that_O_in_the_perfect_film": {"its_metals_(and_how_many_O_each_has)": "In at 2.05 Å (6 O), In at 2.08 Å (6 O), In at 2.14 Å (6 O)", "Bader_charge_e": -1.28, "electron's_potential_energy_over_the_mean_at_O_eV": 0.65, "atoms_within_3.5_Å_xyz": "O 0.00 0.00 0.00; In 0.64 1.95 0.01; In -1.76 -0.82 -0.74; In 1.28 -1.71 -0.04; O 0.48 -2.00 1.92; O -1.06 0.28 -2.65; O 2.90 -0.22 0.45; O 0.93 1.69 2.25; O -0.20 -2.77 -1.06; O -1.49 0.29 2.59; In 0.51 -0.25 3.00; O 2.24 1.56 -1.51; O -0.26 2.74 -1.74; O -2.82 -1.36 0.92; O 2.06 -1.73 -2.08; O -3.17 1.20 -0.84"}, "cell's_gap_eV": {"r²SCAN": 1.38, "HSE06": 2.37, "DD-PBE0": 3.3, "HISS": 3.31, "HSE06, relaxed": 2.46}, "calculated_static_permittivity_in_the_correction": 13.7, "charges": [{"charge": "+2", "starting_structures": "29, of which 2 went to another place or bonding", "film's_change": {"furthest_move": "In by 1.66 Å", "move_over_0.5_Å": "5 In and 11 O", "bonds_broken": "8 In–O", "bonds_made": "10 In–O"}, "atoms_within_3.5_Å_xyz": "In 0.59 2.03 0.03; O 1.75 0.86 -1.25; O 0.09 -2.08 1.35; O 0.94 1.31 1.96; In 1.54 -2.05 -0.21; O -1.58 0.26 2.19; In 0.35 -0.55 2.76; In -1.82 -2.39 -0.09; O -0.98 0.20 -2.89; O 3.03 -0.60 0.43; O -0.10 -2.92 -1.17; O -0.40 2.64 -1.69; Si 3.23 0.47 -0.79", "formation_energy_eV": {"r²SCAN": 2.58, "HSE06": 2.64, "DD-PBE0": 3.46, "HISS": 3.67, "HSE06, relaxed": 2.71}, "of_which_the_images'_correction_in_r²SCAN_eV": 0.37}, {"charge": "+1", "starting_structures": "4, of which 4 gave electrons to the conduction band", "no_form": "r²SCAN found none here, and the hybrids weren't tried."}, {"charge": "0", "starting_structures": "34, of which 8 gave electrons to the conduction band", "trapped_electrons": {"of_the_highest_filled_level": "In with 5 O has 23% (and gains 0.62 e), In with 5 O has 16% (and gains 0.43 e)", "closest_of_those_metals": "In–In at 3.33 Å, against 3.74 in the perfect film"}, "film's_change": {"furthest_move": "In by 0.24 Å"}, "atoms_within_3.5_Å_xyz": "In 0.51 1.75 -0.02; In -1.55 -0.78 -0.68; In 1.41 -1.81 -0.05; O 0.48 -1.92 1.84; O -0.97 0.30 -2.64; O 2.88 -0.27 0.43; O -0.16 -2.74 -1.03; O 0.91 1.63 2.27; O -1.46 0.29 2.59; O 2.19 1.47 -1.56; In 0.51 -0.27 3.10; O -2.75 -1.32 0.89; O -0.21 2.78 -1.78; O 2.09 -1.77 -2.09", "trapped_electrons'_Kohn–Sham_level_eV": {"r²SCAN": -0.37, "HSE06": -0.79, "DD-PBE0": -1.58, "HISS": -1.18, "HSE06, relaxed": -0.93}, "formation_energy_eV": {"r²SCAN": 3.74, "HSE06": 3.57, "DD-PBE0": 3.65, "HISS": 4.13, "HSE06, relaxed": 3.57}}], "level_(+2/0)_from_the_conduction_edge_eV": {"r²SCAN": 0.58, "HSE06": 0.47, "DD-PBE0": 0.1, "HISS": 0.23, "HSE06, relaxed": 0.43}, "stable_charge_at_the_conduction_edge,_before_any_hop": {"r²SCAN": "+2", "HSE06": "+2", "DD-PBE0": "+2", "HISS": "+2", "HSE06, relaxed": "+2"}, "those_methods_agree_on_it": true, "repeats": [{"method": "Exact exchange with RPA correlation in our DFT code, on r²SCAN's orbitals, with a screening cutoff of 200 eV and at the same k-point and structures. The program warns of so coarse a mesh, but in one InGaZnO₄ cell a 2×2×2 one moved a level and two barriers by under 0.01 eV (about 1% of a barrier). The gap and the edge are G₀W₀'s, on r²SCAN, with a 2×2×2 mesh and a screening cutoff of 100 eV, and the images' correction is r²SCAN's.", "cell's_gap_eV": 2.63, "level_(+2/0)_from_the_conduction_edge_eV": 0.12}], "notes": ["At charge 0, r²SCAN's search found a way under 0.2 eV high on which it gives electrons to the conduction band."], "note_on_the_runs": "A run of rough relaxations has up to four, with the time of all and the steps of the longest.", "run_times": ["rough r²SCAN relaxations of a search, in our DFT code, 37 runs (154 to 155 atoms): 64 to 1,829 s each on 4 vCPUs (AMD EPYC, Intel Xeon).", "relaxations with a learned potential, and not DFT, 2 runs (154 atoms): 6 s each on one shared H100.", "r²SCAN relaxation and single point, in our DFT code, 3 runs (154 to 155 atoms): 200 to 307 s each on 8 vCPUs (AMD EPYC, Intel Xeon).", "single points in HSE06, DD-PBE0, HISS, with the search for lower states, in our DFT code, 2 runs (154 atoms): 753 to 1,514 s each on 16 vCPUs (Intel Xeon).", "HSE06 relaxation and single point, in our DFT code, 2 runs (154 atoms): 286 to 289 s each on 16 vCPUs (AMD EPYC).", "the molecule O₂ in each method, in our DFT code (2 atoms): 195 s on 8 vCPUs (AMD EPYC).", "r²SCAN force constants by finite differences, in our DFT code (155 atoms): 202 s on 8 vCPUs (AMD EPYC).", "single point with r²SCAN, then GW, in our DFT code (155 atoms): 35 s on one H100.", "single point with r²SCAN, then the RPA, in our DFT code, 2 runs (154 atoms): 83 to 89 s each on one H100.", "single points in HSE06, DD-PBE0, HISS, with the search for lower states, in our DFT code (155 atoms): 51 s on one H100.", "HSE06 relaxation and single point, in our DFT code (155 atoms): 26 s on one H100.", "single points in r²SCAN, HSE06, DD-PBE0, HISS, with the search for lower states, in our DFT code (155 atoms): 2,257 s on 32 vCPUs (AMD EPYC).", "single points in HSE06, with the search for lower states, in our DFT code (155 atoms): 869 s on 32 vCPUs (AMD EPYC)."]}